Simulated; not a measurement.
{"formula": "Re", "space_group": "P6_3/mmc", "property": "optical response and colour of a metal", "method": {"name": "r²SCAN", "program": "dft", "known_error": "In our tests on 21 metals, its reflectance near 633 nm missed the measured one by 4 percentage points in the median, but by 19 to 28 in copper, TiN and AuAl₂, and in an earlier test by 38 in VN."}, "notes": ["The spectrum is that of independent particles, without local fields or spin–orbit coupling. The free electrons' damping isn't calculated, but taken as 0.1 eV. The transitions between bands are smeared by 0.1 eV, and their lifetimes, which would smooth peaks and dips, are left out.", "A reflectance is a flat surface's at normal incidence, and the colour is that of its mirror reflection in daylight. They and ε are means over polarisations. The film is free-standing and has that mean ε, and the sunlight is AM1.5G. The sphere is far smaller than the wavelength, and a value for a range is a mean over photon energy. The dip is the lowest clear local minimum from 390 to 750 nm, and its place is only rough.", "The lowest plasmon is taken as the first energy at which ε₁ rises through zero with an ε₂ under 2, or under 5 if that zero is sharp."], "caution": "The crystal's structure or ground state is in some doubt; see the notes after the results.", "values": {"unscreened_plasma_energy_of_free_electrons_eV": 7.67, "least_unscreened_plasma_energy_over_polarisations_eV": 7.01, "polarisation_of_plasmon_and_onset": "along c", "lowest_plasmon_eV": null, "interband_onset_eV": null, "reflectance_percent": {"450 nm": 59, "550 nm": 54, "633 nm": 55, "650 nm": 55}, "permittivity_at_633_nm": {"ε1": 3.0, "ε2": 23}, "dip_in_reflectance": {"wavelength_nm": 410, "reflectance_percent": 52}, "interband_ε2": {"0.5 eV": 83, "0.75 eV": 40, "1 eV": 29, "1.25 eV": 23, "1.5 eV": 22, "2 eV": 22, "3 eV": 22, "5 eV": 21}, "colour_CIELAB": {"L*": 79, "a*": 1, "b*": -3, "C*": 3}, "sunlight_absorbed_by_an_opaque_piece_percent": 35, "daylight_through_a_10_nm_film_percent": 18, "width_of_hyperbolic_range_eV": 0.0, "absorption_of_a_small_sphere_in_water_um2_per_um3": {"400 to 700 nm": 9.4, "700 to 1350 nm": 4.5}, "mean_interband_ε2_from_800_to_2500_nm": 34}, "structure": {"cell": {"a": 2.758, "c": 4.462}, "sites": [["Re", "2c", "1/3", "2/3", 0.25]], "relaxed_in": "r²SCAN", "starting_structure": "a measured one from the Crystallography Open Database"}, "ground_state": {"method": "r²SCAN", "program": "dft", "energy_above_hull_meV_per_atom": 0, "magnetic_order": "none"}, "notes_on_the_results": {"notes": ["The free electrons' plasma energy is 7.67 eV (7.0 across c and 8.9 along c). The plasmon is given for light polarised along c, where the crystal conducts best. That polarisation's ε₁ first rises through zero at 2.94 eV, but with an ε₂ of 17 that is too damped to count as a plasmon. That polarisation has no plasmon up to 24 eV.", "Up to 8 eV, the mean ε₂ of the transitions between bands has local peaks of 30 at 2.7 eV and 28 at 4.6 eV. For light polarised along c, the ε₂ of the transitions between bands is already over 1 at 0.3 eV, the lowest energy that is looked at, so no onset is given.", "At 633 nm, by axis, ε is 7.1 + 23i across c and −5.0 + 24i along c. Depending on the polarisation, it reflects 52% across c and 61% along c, a contrast of 9 points.", "Between 0.5 and 5 eV, a small sphere of it in water absorbs with its most prominent peak at 2.97 eV, where its cross-section for each volume is 14 μm² per μm³ and ε is 1.0 + 17i for the polarisation that absorbs most. By 5 eV that cross-section has risen further, to 23. The sphere's plasmon needs ε₁ near −3.5 and a small ε₂.", "From 1.60 eV to 2.94 eV, ε₁ is negative for one polarisation and positive for another, and that is the widest of several such stretches. But to count as hyperbolic it has to be larger in size than ε₂ in both, and no such range is 0.05 eV wide. Within that stretch it comes nearest at 1.87 eV, where ε is 5.8 + 23i across c and −6.3 + 24i along c.", "The remaining notes are on the crystal's structure and ground state.", "Learned potentials relaxed some other structures of this formula and put them higher, and DFT didn't calculate them, so one may still be lower."]}, "run_times": {"this_property": ["r²SCAN single point with independent-particle optics (2 atoms, 2,560 k-points, 20 empty bands): 6.0 min on 4 vCPUs (AMD EPYC)."]}}